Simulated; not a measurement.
{"formula": "Mg2CuZn3", "space_group": "P6_3/mmc", "property": "Bader charges", "method": {"name": "r²SCAN, with Bader's analysis of the density", "program": "our DFT code", "known_error": "In our tests on over 100 crystals, our DFT code's and VASP's mean charges of an element differed by 0.01 e in the median, and by about 0.3 e at most, in perchlorates, where our DFT code's match a calculation with all the electrons."}, "notes": ["A Bader charge is not an oxidation state: in a salt it's usually smaller, and in an alloy it also counts how the atoms share the space.", "Our own script averages the atoms' charges, and gives any maximum of the density on a bond between two like atoms of a non-metal or metalloid to those atoms.", "Electrons between the atoms, as in an electride, count as an atom's unless the density has a maximum there."], "structure": {"cell": {"a": 5.068, "c": 8.311}, "sites": [["Mg", "4f", "1/3", "2/3", 0.059], ["Cu", "2a", 0, 0, 0], ["Zn", "6h", 0.8325, 0.665, 0.25]], "relaxed_in": "r²SCAN", "starting_structure": "a calculated one from the Alexandria database"}, "values": {"mean_charges_e": {"Mg": 1.56, "Cu": -1.02, "Zn": -0.7}, "mean_basin_volumes_Å3": {"Mg": 6.4, "Cu": 20.3, "Zn": 19.7}}, "ground_state": {"method": "r²SCAN", "program": "our DFT code", "energy_above_hull_meV_per_atom": 13, "magnetic_order": "none"}, "notes_on_the_results": {"notes": ["The remaining notes are on the crystal's structure and ground state.", "The crystal lies 13 meV per atom above another structure of this formula, one from Alexandria in space group R-3m."]}, "run_times": {"this_property": ["Our DFT code, r²SCAN single point with Bader charges (12 atoms, 600 k-points): 26 s on 4 vCPUs (AMD EPYC)."]}}